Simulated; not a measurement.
{"formula": "Sr4BiO(PO4)3", "space_group": "P2_1/m", "property": "electronic permittivity and Born charges", "method": {"name": "HSE06 perturbation theory, with the ions held, on the structure from r²SCAN", "program": "dft", "known_error": "In our tests of HSE06 on 19 crystals without moments, the electronic permittivity was typically 2% from the measured one, and at worst 35% too low."}, "notes": ["The indices and the reflectance, at normal incidence, hold well below the gap and above the vibrations, and the polarisability is by Clausius and Mossotti's relation. A single permittivity is a mean over directions, and the single index and the reflectance follow from the mean electronic permittivity. The principal indices are listed lowest first, and the birefringence is their spread.", "Tensors have x along a and y in the plane of a and b, and a Born tensor is that of the atom at its site's listed position, with a row for each direction of the field. An element's sites are numbered in the structure's order.", "The structure's stability wasn't tested in HSE06.", "The values leave out spin–orbit coupling.", "The remaining notes are on the crystal's structure and ground state.", "With spin–orbit coupling a gap in r²SCAN is usually too narrow, so it needn't be nearer the real one than the gap without."], "caution": "Some of these results are doubtful; see the notes after them.", "structure": {"cell": {"a": 9.63, "b": 7.27, "c": 9.804, "beta": 119.72}, "sites": [["Sr", "2e", 0.0106, 0.25, 0.2354], ["Sr", "2e", 0.2283, 0.25, 0.9818], ["Sr", "4f", 0.3374, 0.0016, 0.6739], ["Bi", "2e", 0.7638, 0.25, 0.7605], ["P", "2e", 0.3882, 0.25, 0.362], ["P", "2e", 0.63, 0.25, 0.0365], ["P", "2e", 0.965, 0.25, 0.5946], ["O", "2e", 0.1476, 0.25, 0.6726], ["O", "2e", 0.3312, 0.25, 0.4833], ["O", "2e", 0.5228, 0.25, 0.8561], ["O", "2e", 0.5274, 0.25, 0.1177], ["O", "2e", 0.5718, 0.25, 0.4419], ["O", "2e", 0.8846, 0.25, 0.4149], ["O", "2e", 0.9692, 0.25, 0.9688], ["O", "4f", 0.0949, 0.5806, 0.3518], ["O", "4f", 0.2631, 0.577, 0.9072], ["O", "4f", 0.3218, 0.0801, 0.2523]], "relaxed_in": "r²SCAN", "starting_structure": "a calculated one from the Materials Project"}, "values": {"electronic_permittivity": 2.96, "refractive_index": 1.72, "principal_refractive_indices": [1.702, 1.724, 1.733], "birefringence": 0.031, "reflectance_below_the_gap": 0.07, "electronic_polarisability_Å3_per_formula_unit": 28.1, "electronic_permittivity_tensor": [[2.97, 0, 0], [0, 2.9, 0], [0, 0, 3.0]], "born_charges_e": [{"site": "Sr1", "mean": 2.56, "tensor": [[2.54, 0, 0.15], [0, 2.43, 0], [-0.11, 0, 2.71]]}, {"site": "Sr2", "mean": 2.55, "tensor": [[2.72, 0, 0.08], [0, 2.45, 0], [0.27, 0, 2.49]]}, {"site": "Sr3", "mean": 2.55, "tensor": [[2.49, 0, -0.11], [0.03, 2.61, 0.03], [0.01, 0.03, 2.55]]}, {"site": "Bi", "mean": 3.83, "tensor": [[3.68, 0, -0.02], [0, 3.92, 0], [-0.11, 0, 3.9]]}, {"site": "P1", "mean": 3.61, "tensor": [[3.52, 0, 0.42], [0, 3.73, 0], [0.26, 0, 3.59]]}, {"site": "P2", "mean": 3.32, "tensor": [[3.18, 0, -0.45], [0, 3.09, 0], [-0.1, 0, 3.68]]}, {"site": "P3", "mean": 3.26, "tensor": [[3.81, 0, -0.04], [0, 2.44, 0], [-0.24, 0, 3.54]]}, {"site": "O1", "mean": -1.8, "tensor": [[-2.61, 0, -0.46], [0, -1.29, 0], [-0.3, 0, -1.5]]}, {"site": "O2", "mean": -1.81, "tensor": [[-1.89, 0, 0.48], [0, -1.48, 0], [0.53, 0, -2.07]]}, {"site": "O3", "mean": -1.92, "tensor": [[-1.73, 0, 0.09], [0, -1.37, 0], [-0.09, 0, -2.65]]}, {"site": "O4", "mean": -1.83, "tensor": [[-2.34, 0, 0.47], [0, -1.35, 0], [0.33, 0, -1.78]]}, {"site": "O5", "mean": -1.94, "tensor": [[-2.34, 0, -0.57], [0, -1.38, 0], [-0.57, 0, -2.1]]}, {"site": "O6", "mean": -1.76, "tensor": [[-1.54, 0, 0.19], [0, -1.21, 0], [0.15, 0, -2.53]]}, {"site": "O7", "mean": -1.95, "tensor": [[-1.96, 0, -0.46], [0, -0.92, 0], [-0.78, 0, -2.96]]}, {"site": "O8", "mean": -1.83, "tensor": [[-2.01, 0.19, 0.41], [-0.01, -1.94, -0.06], [0.55, -0.17, -1.55]]}, {"site": "O9", "mean": -1.74, "tensor": [[-1.64, -0.36, -0.05], [-0.35, -2.13, -0.21], [-0.05, -0.22, -1.47]]}, {"site": "O10", "mean": -2.04, "tensor": [[-1.36, -0.38, -0.19], [-0.31, -3.07, -0.69], [-0.13, -0.53, -1.69]]}]}, "ground_state": {"method": "r²SCAN", "program": "dft", "energy_above_hull_meV_per_atom": 7, "magnetic_order": "none"}, "notes_on_the_results": {"notes": ["Those differ slightly, which adds to the error of any difference between the runs, and can by itself fail a check.", "The field's k-mesh was a little too coarse. So HSE06's response is corrected by two thirds of the change that r²SCAN shows from that mesh to a converged one, since HSE06's electronic permittivity changed by about that share in our tests. Uncorrected, the mean electronic permittivity is 2.95.", "The remaining notes are on the crystal's structure and ground state.", "The ground state's band edges weren't searched for again with spin–orbit coupling, so its gap with that may be too wide.", "Without spin–orbit coupling, a wide gap in r²SCAN of an oxide of Bi is typically within about 10% of the measured edge of absorption."]}, "run_times": {"this_property": ["HSE06 single point (42 atoms, 6 k-points): 25 s on 16 vCPUs (Intel Xeon).", "HSE06 DFPT permittivity and Born charges with their ground state (42 atoms, 6 k-points): 14 min on 32 vCPUs (Intel Xeon).", "r²SCAN DFPT permittivity and Born charges with their ground state (42 atoms, 6 k-points): 3.5 min on 16 vCPUs (Intel Xeon).", "r²SCAN DFPT permittivity and Born charges with their ground state (42 atoms, 16 k-points, further k-points of its own for the field's response): 64 s on 16 vCPUs (Intel Xeon).", "Together these used 8.6 vCPU-hours."]}}